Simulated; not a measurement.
{"reaction": "MoEt4 → MoEt3 + Et", "what": "Loss of Et from tetraethylmolybdenum as a radical, in the gas", "ligands": {"Et": "ethyl"}, "about": "Each species is calculated as one uncharged molecule in vacuum, in its lowest form found, whatever its form in a real solid, liquid or vapour. Molecules are chosen to fill series, and some have never been made.", "series": ["Loss of Et from MEt4 as a radical, in the gas", "Loss of X from MoX4 as a radical, in the gas", "Loss of Et from MoEtₙ as a radical, in the gas"], "method": {"program": "The DFT code, in Gaussian basis sets, with all electrons and scalar relativity (X2C).", "structures": "Shapes, conformers and spins were searched with the learned potential OrbMol-v2. The lowest few of each spin were then relaxed in PBE0-D3(BJ), which also gave the harmonic vibrations. That used x2c-TZVPPall on C and H, and the energies' basis on other atoms.", "energies": "Single points on those structures, each with a search for lower electronic states, in x2c-TZVPPall (quadruple zeta from K on) with added diffuse functions, and with no counterpoise correction. Open shells are unrestricted, and so is a singlet where that lowers it. Each species has the spin that is lowest in ωB97M-V, which is the main method. ωB97M(2) is a double hybrid. Its second-order term can fail badly for a partly filled d shell, above all in the first row.", "CCSD(T)": "On restricted Hartree–Fock orbitals, in x2c-TZVPPall, plus MP2's change on going to x2c-QZVPPall with added diffuse functions. Hf to Hg instead have cc-pwCVTZ-PP and cc-pwCVQZ-PP, with core potentials. The valence is correlated, with any shells just under it, and the rest is frozen. It isn't extrapolated to a complete basis.", "thermal_terms": "An ideal gas at 1 bar, of rigid rotors with PBE0-D3(BJ)'s unscaled harmonic vibrations. The entropy of modes under about 100 cm⁻¹ is damped by Grimme's formula. Only one conformer counts, so entropies and free energies of floppy molecules are rough. All the methods share these terms, and the spin–orbit shift.", "charges_and_bond_orders": "Intrinsic charges and spin populations come from the DFT code's own form of intrinsic atomic orbitals, and bond orders are Wiberg–Mayer indices in similar orbitals.", "spin_orbit_coupling": "Its shift is that of self-consistent two-component PBE0, in a triple-zeta basis with spin–orbit core potentials on heavy atoms. A light degenerate radical has its first-order lowering instead, and a free F, Cl or Br atom has its hydride's shift plus that lowering (an atom's from the DFT code's built-in PBE atom)."}, "check_against_measurements": "On 30 measured transition metals' bond enthalpies (nearly all to F, Cl or methyl, and none of them to Zr or Hf), ωB97M-V is off by a mean of 18 kJ/mol (4.8%), and passes the marks that were set beforehand. Its changes between like molecules are 23% off, and 47 of the 49 clear ones have the right sign. The other methods' mean errors are PBE0-D3(BJ) 3.7%, r²SCAN-D4 6.2%, ωB97M(2) 5.3%, CCSD(T) 3.8% on 25. CCSD(T)'s leaves out 1 case with a free Cu atom or opposed spins, withheld by a rule made after this check showed that such values can be far off.", "check_of_the_search": "Of 139 random reactions that were searched again, with 2.5 times the effort and other random starts, 0 of 263 species and 2 of 32 saddles came out over 4 kJ/mol lower. The largest fall in a barrier was 41 kJ/mol (13%). The reaction enthalpies moved by a mean of 0.1 kJ/mol (0.04%). That leaves out 1 whose repeat hadn't ended.", "products_less_reactants": {"enthalpy_at_298_K_kJ_per_mol": {"ωB97M-V": 244.4, "PBE0-D3(BJ)": 238.7, "r²SCAN-D4": 233.8, "ωB97M(2)": 250.2, "CCSD(T)": 248.6}, "agreement": "The 5 values agree on its sign. They span 16 kJ/mol, or 7% of ωB97M-V's.", "its_parts_kJ_per_mol": {"ωB97M-V electronic energy": 254.9, "spin–orbit shift": -0.1, "PBE0-D3(BJ) zero-point energy": -13.1, "heating to 298 K": 2.7}, "PBE0-D3(BJ)_entropy_at_298_K_J_per_mol_K": 200, "ωB97M-V_Gibbs_energy_at_1_bar_kJ_per_mol": {"298 K": 185, "500 K": 143, "700 K": 102}, "D3(BJ)_dispersion's_part_of_PBE0's_value_kJ_per_mol": 17.4}, "the_broken_bond_in_PBE0-D3(BJ)": {"ligand": "Et", "distances_Å": {"Mo–C": 2.097}, "bond_order": 0.9, "relaxed_force_constant_N_per_m": 213, "ligand's_intrinsic_charge_e": -0.28, "ligand's_Bader_charge_e": -0.39, "electronic_energy_to_part_the_unrelaxed_fragments_kJ_per_mol": 286, "their_relaxation_afterwards_kJ_per_mol": {"the rest": -4, "the ligand": -33}}, "ceilings_on_the_rate": {"method": "A rough ceiling, as no path was searched: the equilibrium constant, times the rate at which the two products would rejoin if every collision of hard spheres 5 Å across did so, and at most kT/h. A barrier to rejoining, a change of spin or the need to line up makes the real rate lower, perhaps by powers of ten. It's the forward rate alone, in the high-pressure limit, so a small molecule at a reactor's pressure can be far slower, and a surface far faster. The rates aren't checked against measurements, and an error of 10 kJ/mol changes one 8-fold at 300 °C. The methods share their entropies, whose error can be tenfold too, and isn't in the spread.", "200 °C": {"log10_of_the_rate_per_s": {"ωB97M-V": -6.6, "PBE0-D3(BJ)": -5.9, "r²SCAN-D4": -5.4, "ωB97M(2)": -7.2, "CCSD(T)": -7.0}, "spread_across_methods_in_powers_of_ten": 1.8, "in_ωB97M-V": {"set_by": "the products' parting", "ΔH_kJ_per_mol": 243, "log10_of_the_prefactor_of_exp(−ΔH/RT)_per_s": 20.3}}, "300 °C": {"log10_of_the_rate_per_s": {"ωB97M-V": -1.8, "PBE0-D3(BJ)": -1.3, "r²SCAN-D4": -0.9, "ωB97M(2)": -2.4, "CCSD(T)": -2.2}, "spread_across_methods_in_powers_of_ten": 1.5, "in_ωB97M-V": {"set_by": "the products' parting", "ΔH_kJ_per_mol": 243, "log10_of_the_prefactor_of_exp(−ΔH/RT)_per_s": 20.3}}, "400 °C": {"log10_of_the_rate_per_s": {"ωB97M-V": 1.4, "PBE0-D3(BJ)": 1.9, "r²SCAN-D4": 2.3, "ωB97M(2)": 1.0, "CCSD(T)": 1.1}, "spread_across_methods_in_powers_of_ten": 1.3, "in_ωB97M-V": {"set_by": "the products' parting", "ΔH_kJ_per_mol": 241, "log10_of_the_prefactor_of_exp(−ΔH/RT)_per_s": 20.2}}}, "species": [{"species": "MoEt4", "name": "tetraethylmolybdenum", "formula": "C8H20Mo", "spin": "triplet", "⟨S²⟩_in_ωB97M-V": 2.02, "spins_tried": ["singlet", "triplet"], "electronic_energies_of_other_low_spins_over_this_one_kJ_per_mol": {"broken-symmetry singlet (a mixture of spins, with ⟨S²⟩ = 1.00 in ωB97M-V)": {"ωB97M-V": 38.3, "PBE0-D3(BJ)": 42.9, "r²SCAN-D4": 49.4, "ωB97M(2)": 37.7}}, "starts_relaxed": {"by the learned potential": 42, "by DFT, until clearly higher": 4}, "in_PBE0-D3(BJ)": {"bonds_to_the_centre": [{"ligand": "Et", "count": 4, "distances_Å": {"Mo–C": 2.095}, "bond_order": 0.9, "relaxed_force_constant_N_per_m": 214, "ligand's_intrinsic_charge_e": -0.28}], "angles_degrees": {"C–Mo–C": [109, 110]}, "centre's_charge_e": {"intrinsic": 1.1, "Bader": 1.54}, "centre's_intrinsic_spin_population": 2.11, "dipole_moment_D": 0.0, "highest_filled_level_eV": -5.53, "orbital_gap_eV": 4.62, "zero_point_energy_kJ_per_mol": 667.9, "entropy_at_298_K_J_per_mol_K": 534, "strongest_harmonic_infrared_bands_[cm⁻¹,km/mol]": [[503, 101], [565, 74], [3022, 167], [3082, 94], [3101, 104]], "atoms_Å": "Mo 0.000 0.000 0.000; C -2.851 0.441 0.938; C -1.962 0.680 -0.276; H -2.925 -0.624 1.177; H -2.466 0.948 1.826; H -3.872 0.804 0.781; H -1.916 1.749 -0.525; H -2.362 0.166 -1.162; C 2.385 0.773 1.697; C 0.914 1.121 1.515; H 2.854 1.356 2.495; H 2.521 -0.282 1.952; H 2.958 0.963 0.785; H 0.791 2.183 1.256; H 0.352 0.955 2.445; C 1.251 1.686 -2.188; C 1.081 0.227 -1.782; H 1.792 2.254 -1.427; H 1.810 1.793 -3.123; H 0.286 2.177 -2.337; H 0.560 -0.341 -2.566; H 2.058 -0.256 -1.638; C -0.797 -2.889 -0.450; C -0.039 -2.022 0.548; H -0.804 -3.945 -0.160; H -1.841 -2.577 -0.540; H -0.354 -2.836 -1.447; H 1.001 -2.362 0.653; H -0.494 -2.085 1.547"}}, {"species": "MoEt3", "name": "triethylmolybdenum", "formula": "C6H15Mo", "spin": "quartet", "⟨S²⟩_in_ωB97M-V": 3.777, "spins_tried": ["doublet", "quartet"], "electronic_energies_of_other_low_spins_over_this_one_kJ_per_mol": {"doublet": {"ωB97M-V": 42.7, "PBE0-D3(BJ)": 67.0, "r²SCAN-D4": 73.1, "ωB97M(2)": 28.2}}, "starts_relaxed": {"by the learned potential": 66, "by DFT, until clearly higher": 5}, "in_PBE0-D3(BJ)": {"bonds_to_the_centre": [{"ligand": "Et", "count": 3, "distances_Å": {"Mo–C": 2.099}, "bond_order": 0.91, "relaxed_force_constant_N_per_m": 206, "ligand's_intrinsic_charge_e": -0.29}], "angles_degrees": {"C–Mo–C": [113, 114]}, "centre's_charge_e": {"intrinsic": 0.86, "Bader": 1.19}, "centre's_intrinsic_spin_population": 3.15, "dipole_moment_D": 0.62, "highest_filled_level_eV": -5.55, "orbital_gap_eV": 4.56, "zero_point_energy_kJ_per_mol": 499.0, "entropy_at_298_K_J_per_mol_K": 478, "strongest_harmonic_infrared_bands_[cm⁻¹,km/mol]": [[485, 56], [1178, 38], [3020, 159], [3079, 76], [3100, 46]], "atoms_Å": "Mo 0.000 0.000 0.000; C -1.895 -1.470 -1.932; C -0.591 -0.687 -1.893; H -1.840 -2.369 -1.313; H -2.732 -0.873 -1.562; H -2.154 -1.795 -2.946; H -0.650 0.210 -2.529; H 0.242 -1.287 -2.288; C -0.777 -2.281 1.906; C 0.434 -1.537 1.364; H -1.347 -2.760 1.105; H -1.460 -1.606 2.428; H -0.499 -3.068 2.616; H 1.002 -1.065 2.180; H 1.130 -2.225 0.861; C -0.805 1.892 2.184; C -1.273 1.473 0.795; H 0.227 2.255 2.178; H -0.851 1.058 2.891; H -1.418 2.697 2.603; H -2.301 1.094 0.824; H -1.263 2.329 0.104"}}, {"species": "Et", "name": "ethyl radical", "formula": "C2H5", "smiles": "[CH2]C", "spin": "doublet", "⟨S²⟩_in_ωB97M-V": 0.753}], "run_times": ["search over shapes, conformers and spins, with the learned potential OrbMol-v2, 3 runs (7 to 29 atoms): 14 to 234 s each on 4 vCPUs (AMD EPYC, Intel Xeon).", "PBE0-D3(BJ) relaxations and vibrations, in the DFT code (29 atoms): 981 s on 16 vCPUs (AMD EPYC).", "single points in four functionals, with PBE0's charges and bond orders, in the DFT code, 2 runs (29 atoms): 211 to 349 s each on 16 vCPUs (AMD EPYC).", "PBE0-D3(BJ) relaxations and vibrations, in the DFT code (22 atoms): 817 s on 8 vCPUs (AMD EPYC).", "single points in four functionals, with PBE0's charges and bond orders, in the DFT code, 2 runs (22 atoms): 195 to 386 s each on 8 vCPUs (AMD EPYC).", "PBE0-D3(BJ) relaxations and vibrations, in the DFT code (7 atoms): 20 s on 4 vCPUs (AMD EPYC).", "single points in four functionals, with PBE0's charges and bond orders, in the DFT code (7 atoms): 19 s on 4 vCPUs (AMD EPYC).", "PBE0 single points without and with spin–orbit coupling, in the DFT code, 2 runs (22 to 29 atoms): 84 to 147 s each on 8 vCPUs (AMD EPYC).", "CCSD(T) in a triple-zeta basis, and MP2 in a quadruple-zeta one, in the DFT code, 2 runs (22 to 29 atoms): 65 to 129 s each on one H200.", "PBE0 single points without and with spin–orbit coupling, in the DFT code (7 atoms): 6 s on 4 vCPUs (AMD EPYC).", "CCSD(T) in a triple-zeta basis, and MP2 in a quadruple-zeta one, in the DFT code (7 atoms): 9 s on 4 vCPUs (AMD EPYC).", "PBE0-D3(BJ) single points of the two unrelaxed fragments, in the DFT code (22 atoms): 13 s on 8 vCPUs (AMD EPYC)."]}